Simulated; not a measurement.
{"formula": "BaCuSi2P3", "space_group": "P2_1/m", "property": "elastic stiffness", "method": {"name": "r²SCAN, from the stresses under strains of about 1% with the atoms relaxed, at 0 K", "program": "dft", "known_error": "In our tests of r²SCAN on semiconductors and insulators without moments, the bulk modulus was typically 6% from the measured one (167 crystals), and the shear modulus 4%, mostly too high (57)."}, "notes": ["The constants are the independent ones, in Voigt's notation, with x along a and y in the plane of a and b.", "The first three moduli are a polycrystal's, as Hill's means of Reuss's and Voigt's bounds, and they give the sound speeds and the Debye temperature. The hydrostatic bulk modulus is a single crystal's, in the limit of zero pressure. The minimum conductivity is Cahill's estimate of what vibrations alone would carry in the same solid fully disordered, at high temperature, and isn't the crystal's.", "An elastically stable crystal can still have unstable vibrations."], "structure": {"cell": {"a": 4.56, "b": 10.198, "c": 6.97, "beta": 109.24}, "sites": [["Ba", "2e", 0.2207, 0.25, 0.0088], ["Cu", "2e", 0.4138, 0.25, 0.5973], ["Si", "4f", 0.231, 0.559, 0.5274], ["P", "2e", 0.9147, 0.25, 0.3685], ["P", "4f", 0.3785, 0.5539, 0.2467]], "relaxed_in": "r²SCAN", "starting_structure": "a calculated one from the Open Quantum Materials Database"}, "values": {"bulk_modulus_GPa": 41.6, "shear_modulus_GPa": 26.9, "young_modulus_GPa": 66.3, "poisson_ratio": 0.23, "elastically_stable": true, "elastic_constants_GPa": {"C11": 65.3, "C12": 16.0, "C13": 31.4, "C22": 137, "C23": 20.6, "C33": 54.0, "C44": 19.7, "C55": 31.4, "C66": 36.5, "C15": 7.6, "C25": 4.0, "C35": 2.7, "C46": 6.8}, "density_g_per_cm3": 3.8, "hydrostatic_bulk_modulus_GPa": 39.5, "bulk_modulus_bounds_GPa": [39.5, 43.6], "shear_modulus_bounds_GPa": [23.6, 30.1], "universal_anisotropy_index": 1.5, "bulk_over_shear_modulus": 1.55, "young_moduli_along_x_y_z_GPa": [45.8, 129, 37.6], "linear_compressibilities_along_x_y_z_per_TPa": [8.99, 4.58, 11.7], "longitudinal_sound_speed_km_per_s": 4.51, "transverse_sound_speed_km_per_s": 2.66, "mean_sound_speed_km_per_s": 2.95, "debye_temperature_K": 314, "minimum_lattice_thermal_conductivity_W_per_m_K": 0.7}, "ground_state": {"method": "r²SCAN", "program": "dft", "energy_above_hull_meV_per_atom": 9, "magnetic_order": "none"}, "notes_on_the_results": {"notes": ["The remaining notes are on the crystal's structure and ground state.", "At its size, the gap in r²SCAN is typically 20 to 40% too narrow, by our tests, and can be under half the real one."]}, "run_times": {"this_property": ["r²SCAN relaxation in a fixed cell for the elastic constants, 9 runs (14 atoms, 160 k-points): from 19 s (4 steps) to 41 s (6 steps) on 16 vCPUs (AMD EPYC), summing to 4.2 min.", "r²SCAN single point for the elastic constants (14 atoms, 160 k-points): 11 s on 16 vCPUs (AMD EPYC).", "Together these used 71 vCPU-minutes."]}}